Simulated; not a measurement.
{"formula": "La6GeSe5", "space_group": "C2/m", "property": "Bader charges", "method": {"name": "r²SCAN+rVV10, with Bader's analysis of the density", "program": "our DFT code", "known_error": "In our tests on over 100 crystals, our DFT code's and VASP's mean charges of an element differed by 0.01 e in the median, and by about 0.3 e at most, in perchlorates, where our DFT code's match a calculation with all the electrons."}, "notes": ["A Bader charge is not an oxidation state: in a salt it's usually smaller, and in an alloy it also counts how the atoms share the space.", "Our own script averages the atoms' charges, and gives any maximum of the density on a bond between two like atoms of a non-metal or metalloid to those atoms.", "Electrons between the atoms, as in an electride, count as an atom's unless the density has a maximum there."], "values": {"mean_charges_e": {"La": 1.56, "Ge": -1.96, "Se": -1.48}, "mean_basin_volumes_Å3": {"La": 23.6, "Ge": 35.6, "Se": 33.3}}, "structure": {"cell": {"a": 7.487, "b": 12.969, "c": 7.502, "beta": 109.44}, "sites": [["La", "4i", 0.2457, 0, 0.7541], ["La", "8j", 0.2457, 0.1637, 0.2459], ["Ge", "2a", 0, 0, 0], ["Se", "2d", 0, 0.5, 0.5], ["Se", "4g", 0, 0.3332, 0], ["Se", "4h", 0, 0.1677, 0.5]], "relaxed_in": "r²SCAN+rVV10", "starting_structure": "a calculated one from the Alexandria database"}, "ground_state": {"method": "r²SCAN+rVV10", "program": "our DFT code", "energy_above_hull_meV_per_atom": 0, "magnetic_order": "none"}, "run_times": {"this_property": ["Our DFT code, r²SCAN+rVV10 single point with Bader charges (12 atoms, 294 k-points): 25 s on 16 vCPUs (AMD EPYC)."]}}